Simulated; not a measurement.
{"formula": "AgCO2", "space_group": "P2_1/c", "property": "lattice thermal conductivity", "of": {"temperature_K": 300}, "method": {"name": "the phonons' Boltzmann equation by relaxation times, with three-phonon and isotope scattering, and wave-like tunnelling between branches, on forces from r²SCAN", "program": "The DFT code and phono3py 4.13, with our own scripts for the force constants", "known_error": "In our tests near 300 K, some in PBEsol, crystals that were too anharmonic for this method or had imaginary modes came out at 0.3 to 4 times the measured value."}, "notes": ["Wavevectors q are in the reciprocal axes of the conventional cell.", "The remaining notes are on the crystal's structure and ground state.", "r²SCAN puts Cu's and Ag's filled d levels too high, so such a compound's gap is typically 0.8 to 1.5 eV too narrow, and can close."], "caution": "Some of these results are doubtful; see the notes after them.", "structure": {"cell": {"a": 3.348, "b": 6.308, "c": 9.456, "beta": 103.18}, "sites": [["Ag", "4e", 0.1341, 0.0047, 0.1529], ["C", "4e", 0.4024, 0.6114, 0.0027], ["O", "4e", 0.1561, 0.6724, 0.8891], ["O", "4e", 0.497, 0.2119, 0.3801]], "relaxed_in": "r²SCAN", "starting_structure": "a measured one from the Crystallography Open Database"}, "values": {"conductivity_W_per_m_K": null}, "ground_state": {"method": "r²SCAN", "program": "dft", "energy_above_hull_meV_per_atom": 186, "magnetic_order": "none"}, "notes_on_the_results": {"notes": ["The conductivity isn't settled, since the fitted force constants give imaginary phonons, among them one of 4i cm⁻¹ at q = (1/2, 1/2, 1/2) (in the Brillouin zone of P2_1/c), with 82% of its kinetic energy on Ag and 13% on O, which may be the fit's error or a real instability.", "With the imaginary modes simply left out, phono3py gives 1.7 W/(m K) at 300 K, as a mean over directions, with principal values from 1.1 to 2.4. That is by relaxation times and tunnelling, and without four-phonon scattering. It may be far off, and counts as no value. In our test in DFT, five real crystals with modes of up to 110i cm⁻¹ came out at 0.3 to 1.9 times their measured conductivities.", "In its harmonic spectrum, by frozen waves, a mode at Γ or on the zone's boundary is too soft, beside the calculation's noise, to be sure of its frequency or that it's real."]}, "run_times": {"this_property": ["Drawing of randomly displaced supercells: 2 s on 4 vCPUs (Intel Xeon).", "r²SCAN single point, 56 runs: from 8 s (80 atoms, 4 k-points) to 20 s (80 atoms, 8 k-points) on 16 vCPUs (AMD EPYC), summing to 11 min.", "r²SCAN single point, 34 runs: from 16 s (64 atoms, 4 k-points) to 26 s (48 atoms, 2×2×2 k-mesh) on 4 vCPUs (AMD EPYC), summing to 13 min.", "r²SCAN DFPT permittivity and Born charges with their ground state (16 atoms, 72 k-points, further k-points of its own for the field's response): 17 s on 16 vCPUs (AMD EPYC).", "phono3py, harmonic phonons, after a fit of force constants to given forces (16 atoms, 455 q-points): 84 s on 16 vCPUs (Intel Xeon).", "phono3py, phonon Boltzmann transport by relaxation times with three-phonon scattering, after a fit of force constants to given forces (16 atoms, 455 q-points): 3.5 min on 16 vCPUs (Intel Xeon).", "Together these used 5.3 vCPU-hours."]}}